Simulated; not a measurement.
{"formula": "Cu2CdSiS4", "space_group": "Pmn2_1", "property": "point defect", "of": {"defect": "F on S's site", "site": ["S", "4b", 0.2238, 0.8405, 0.8653]}, "method": {"name": "r²SCAN supercell at one k-point, searched from several starting structures in PBEsol, corrected for its size, and set against HSE06's band edges", "program": "VASP 6.6.1, with our DFT code for the band edges and the permittivity, and pydefect 0.10.1 for the correction", "known_error": "Twenty donors' levels were 0.15 eV from measured ones on average, but the seven deeper than 0.1 eV were 0.4 off and the worst 1.4; formation energies were 0.5 eV off for Schottky and Frenkel pairs, nearly all in halides, and a like calculation of neutral oxygen vacancies was 0.8 eV off."}, "notes": ["F₂ is taken as no richer than at 1000 K and 1 bar, and all else is at 0 K.", "Only the nearest neighbours are listed, so longer bonds may be left out.", "The remaining notes are on the crystal's structure and ground state.", "r²SCAN puts Cu's and Ag's filled d levels too high, so such a compound's gap is typically 0.6 to 1.1 eV too narrow, and can close."], "caution": "Some of these results are doubtful; see the notes after them.", "structure": {"cell": {"a": 7.611, "b": 6.44, "c": 6.239}, "sites": [["Cu", "4b", 0.2484, 0.1752, 0], ["Cd", "2a", 0, 0.3468, 0.4969], ["Si", "2a", 0, 0.6809, 0.9934], ["S", "2a", 0, 0.359, 0.9042], ["S", "2a", 0, 0.7086, 0.3361], ["S", "4b", 0.2238, 0.8405, 0.8653]], "relaxed_in": "r²SCAN", "starting_structure": "a calculated one from the Materials Project"}, "values": {"host_band_gap_eV": 2.33, "stable_charges": null, "transition_levels": [{"charges": "+1/0", "above_valence_band_eV": null, "below_conduction_band_eV": null}, {"charges": "0/-1", "above_valence_band_eV": null, "below_conduction_band_eV": null}], "formation_energy_with_fermi_level_at_valence_band_top_eV": {"+1": 0.33, "0": null, "-1": 4.09}, "formation_energy_with_fermi_level_in_mid_gap_eV": null, "growth_for_these_energies": {"favours_the_defect": "most", "chemical_potentials_from_elements_at_0_K_eV": {"F": -4.12, "S": -1.04}, "in_equilibrium_with": ["elemental Cu", "solid Cu₄Si from our own calculations", "solid CdS from the Materials Project", "solid SiF₄ from the Materials Project"]}, "unpaired_electrons": {"+1": 0, "0": 1, "-1": 0}}, "ground_state": {"method": "r²SCAN", "program": "our DFT code", "energy_above_hull_meV_per_atom": 0, "magnetic_order": "none"}, "notes_on_the_results": {"notes": ["Charges from +1 to −1 were calculated, in a supercell of 64 atoms whose images lie 11.8 Å apart. There, at one mean-value k-point, away from Γ, VASP relaxed eleven defect structures with PBEsol, and then, with r²SCAN, the best at each charge that the defect held. A relaxation stops, often at its first step in the second functional, once it is predicted to gain under 4 meV more in the first or 8 meV in the second, and that gain is counted. One that runs out of steps may have up to 50 meV left. The size correction (after Kumagai and Oba) uses a static permittivity of 8.5 to 9.7 by axis. Of three sites it is on the one that is lowest at a charge of +1, by 0.06 and 0.22 eV in PBEsol. Its other charges were started only there, and on another site its levels may differ.", "Aligned by the mean electrostatic potential, HSE06's valence-band top lies 0.75 eV below r²SCAN's, and its conduction-band bottom 0.14 eV above r²SCAN's, whose gap is 1.45 eV with the supercell's settings. Unless it is said below, a deep level stays put while those edges move, so its depth changes by that edge's shift.", "The charges' crossing (+1/−1) lies 1.88 eV above the valence-band top.", "At a charge of +1, it has 1 Si at 1.62 Å, where S had 1 Si at 2.14 Å, 2 Cu at 2.29 to 2.32 Å and 1 Cd at 2.56 Å, and lies 0.6 Å off the site. At a charge of −1, it has 1 Si at 1.72 Å, where S had 1 Si at 2.14 Å, 2 Cu at 2.29 to 2.32 Å and 1 Cd at 2.56 Å, and lies 1.0 Å off the site, and one Cd atom has moved 0.7 Å towards the defect's site. At a charge of 0 the defect has the localised electron. 45% of its orbital is on one Cd, with 21% in all on three S nearby. The Cd's 3 bonds to S, of 2.48 Å, lengthen by between 0.16 and 0.24 Å. The Cd moves 0.99 Å relative to those neighbours.", "The following capture's numbers are only for information, and aren't settled, since the energy of one of its two charges isn't. At a charge of 0 the defect can capture a hole from the valence-band top, which frees 1.76 eV. The atoms then move, by 10.8 amu^½ Å in mass-weighted distance, and give 0.61 eV to phonons, so the emission peaks at 1.15 eV. Of that relaxation, 0.09 eV is the correction for the cell's size, mostly for the ions' polarisation beyond it. The motion and its forces are only those within the cell. By the forces that set off that motion, the phonons' mean energy is 26 meV, and so the Huang–Rhys factor is 23. That makes the band 0.30 eV wide at half its height in the cold, and 0.44 eV at 300 K. The two states' parabolas cross 0.54 eV up, which is the classical barrier to capture without light. Any error in HSE06's gap passes into these energies.", "At a charge of 0 the electron is loosely trapped. In our tests such ones came out up to 1.1 eV deeper than in HSE06, so that charge's energy and levels aren't settled. That charge may be the lowest in mid-gap, so the energy there isn't settled.", "These numbers aren't settled, and are only for information. The charges that came out stable are +1, 0 and −1. With the Fermi level at the valence-band top, the formation energy came out at 2.09 eV at a charge of 0. A localised carrier's energy is from an orbital of the distorted cell without it, and moves with its band edge from r²SCAN to HSE06. Counted from the valence-band top, the runs put the level (+1/0) at 1.76 eV and the level (0/−1) at 2.00 eV. In mid-gap the formation energy came out at 1.49 eV."]}, "run_times": {"this_property": ["Our DFT code, r²SCAN single point (16 atoms, 36 k-points): 34 s on 4 vCPUs (Intel Xeon).", "Our DFT code, HSE06 single point with band energies (16 atoms, 54 k-points, bands at 1 k-point): 2.4 min on 16 vCPUs (Intel Xeon).", "Our DFT code, r²SCAN single point with band energies (16 atoms, 64 k-points, bands at 4 k-points): 17 s on 4 vCPUs (AMD EPYC).", "Our DFT code, r²SCAN DFPT Γ-point phonons, permittivity and Born charges with their ground state (16 atoms, 72 k-points, 72-point k-mesh for the density and further k-points of its own for the field's response): 86 s on 16 vCPUs (AMD EPYC).", "pydefect, finite-size charge corrections, 13 runs: 2 to 3 s each on 4 vCPUs (AMD EPYC), summing to 34 s.", "Its runs, timed or not, include those on the perfect crystal, and any on an element, but not those behind its hull of competing phases."]}}